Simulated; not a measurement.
{"formula": "LaCrF6", "space_group": "Fm-3m", "property": "effective masses", "method": {"name": "r²SCAN+U without spin–orbit coupling or phonons, as the bare bands' conductivity masses, averaged over each edge's carriers at 300 K", "program": "The DFT code and BoltzTraP2 26.3.1"}, "notes": ["The distance to the next band is the least at one k-point, among the states within 0.1 eV of the edge.", "The masses are averaged over magnetic domains.", "The moments are held in their order, which a real crystal may have lost at 300 K. Another order, even of nearly the same energy, can halve or double a heavy mass.", "These masses can depend strongly on the U, and with the same U two codes differed by a quarter in one of our tests. Real carriers in such a crystal may hop as small polarons, which are left out.", "The remaining notes are on the crystal's structure and ground state.", "In our tests on five chlorides and bromides, the gap in r²SCAN with a U was up to 1.5 eV too narrow. We have tested no fluoride, whose gap may be several eV too narrow.", "r²SCAN+U can choose the wrong magnetic order, or give one to a crystal that really has none."], "caution": "Some of these results are doubtful; see the notes after them.", "structure": {"cell": {"a": 8.477}, "sites": [["La", "4a", 0, 0, 0], ["Cr", "4b", 0.5, 0.5, 0.5], ["F", "24e", 0.2747, 0, 0]], "relaxed_in": "r²SCAN+U (U = 1 eV on Cr)", "starting_structure": "a calculated one from the Alexandria database"}, "values": {"electron_mass_mₑ": 30, "electron_density_of_states_mass_mₑ": 28, "effective_density_of_conduction_states_at_300_K_per_cm3": 3.6e+21, "distance_to_the_next_conduction_band_of_its_spin_eV": 0.0, "hole_mass_mₑ": 15, "hole_density_of_states_mass_mₑ": 36, "effective_density_of_valence_states_at_300_K_per_cm3": 5.4e+21, "distance_to_the_next_valence_band_of_its_spin_eV": 0.0}, "ground_state": {"method": "r²SCAN+U", "program": "dft", "energy_above_hull_meV_per_atom": 85, "magnetic_order": "antiferromagnetic"}, "notes_on_the_results": {"notes": ["Two bands of one spin meet at the conduction bottom.", "Two bands of one spin meet at the valence top.", "The magnetic cell is twice as large as the crystal's primitive cell. That folds the bands, so the next band can be the same one, brought from another wavevector."], "on_the_method": {"known_error": "We have no test on magnets or on bands as narrow as its electrons' and holes', whose masses depend strongly on the functional and the U, and whose real carriers often hop as small polarons."}}, "run_times": {"this_property": ["r²SCAN+U single point with band energies, 6 runs (16 atoms, 256 k-points, spin-polarised): from 10 s (bands at 1 k-point) to 65 s (bands at 320 k-points) on 16 vCPUs, summing to 3.2 min.", "BoltzTraP2, band interpolation and Boltzmann transport (16 atoms, 10 bands, 194 irreducible k-points): 6 s on 4 vCPUs (Intel Xeon).", "Together these used 52 vCPU-minutes."]}}